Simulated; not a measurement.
{"formula": "HfTiO4", "space_group": "P2/c", "property": "point defect", "of": {"defect": "Al on Ti's site"}, "method": {"name": "HSE06 supercell at one k-point, with the atoms held where r²SCAN left them after a search in PBEsol, and corrected for its size", "program": "VASP 6.6.1, with our DFT code for the band gap and the permittivities, and pydefect 0.10.1 for the correction", "known_error": "Only two deep acceptors' levels were checked, which were 0.06 and 0.13 eV deeper than measured."}, "notes": ["Charges from +1 to −1 were calculated, in a supercell of 96 atoms whose images lie 10.3 Å apart. There, at one mean-value k-point, away from Γ, VASP relaxed eleven defect structures with PBEsol, and then, with r²SCAN, the best at each charge that the defect held. A relaxation stops, often at its first step in the second functional, once it is predicted to gain under 4 meV more in the first or 8 meV in the second, and that gain is counted. One that runs out of steps may have up to 50 meV left. The size correction (after Kumagai and Oba) uses a static permittivity of 19 to 44 by axis.", "VASP then ran HSE06 on three of the defect's structures and on the perfect cell, with the atoms held. Those are the states that were stable in r²SCAN or might become so, and the hybrid hasn't tested any other charge. The valence-band top is the perfect cell's highest level, moved by r²SCAN's step from its k-point to the true top, and the gap of 4.8 eV is HSE06's by our DFT code. These values leave out spin–orbit coupling, which hardly changes the ground state's gap.", "This Al has no valence electron left to give once the defect's charge is −1, so at +1 the further holes are on the host's atoms. Only the nearest neighbours are listed, so longer bonds may be left out.", "In such a compound of Ti, HSE06's gap may be too wide as well as too narrow, and the levels' depths err with it.", "The remaining notes are on the crystal's structure and ground state.", "In a wide-gap oxide of Ti, V, Nb, Ta, Mo or W, the gap in r²SCAN is typically 0 to 15% below the measured edge of absorption, by our tests."], "caution": "Some of these results are doubtful; see the notes after them.", "values": {"host_band_gap_eV": 4.83, "stable_charges": [1, -1], "further_charges_may_be_stable": true, "transition_levels": [{"charges": "+1/-1", "above_valence_band_eV": 0.99, "below_conduction_band_eV": 3.84}]}, "structure": {"cell": {"a": 4.884, "b": 5.163, "c": 5.021, "beta": 97}, "sites": [["Hf", "2e", 0, 0.2369, 0.25], ["Ti", "2f", 0.5, 0.6971, 0.25], ["O", "4g", 0.2377, 0.0764, 0.5902], ["O", "4g", 0.2544, 0.4355, 0.9944]], "relaxed_in": "r²SCAN", "starting_structure": "a calculated one from the Alexandria database"}, "ground_state": {"method": "r²SCAN", "program": "our DFT code", "energy_above_hull_meV_per_atom": 17, "magnetic_order": "none"}, "notes_on_the_results": {"notes": ["As the Fermi level rises through the gap, the defect's charge goes from +1 to −1. (+1/−1) lies 0.99 eV above the valence-band top and 3.84 eV below the conduction-band bottom. It takes more than one electron at once, but there the charge 0 lies 0.06 eV higher, so near that a negative U isn't shown.", "Counting from the valence-band top, the study from r²SCAN's energies, in the same gap, has (+1/0) at 0.75 eV; (0/−1) at 0.97 eV.", "At a charge of −1, it has 6 O at 1.84 to 2.08 Å, where Ti had 6 O at 1.84 to 2.13 Å. At a charge of +1, it has 6 O at 1.78 to 2.19 Å, where Ti had 6 O at 1.84 to 2.13 Å, and lies 0.3 Å off the site, and one O atom has moved 0.7 Å off its site, and two O have formed a bond of 1.54 Å.", "At a charge of +1, HSE06 leaves a force of 1.0 eV/Å, net of any in the perfect cell, on an atom, so that state might gain up to some tenths of an eV by relaxing."]}, "run_times": {"this_property": ["Our DFT code, r²SCAN single point (12 atoms, 90 k-points): 10 s on 4 vCPUs (AMD EPYC).", "Our DFT code, HSE06 single point with band energies (12 atoms, 40 k-points, bands at 5 k-points): 46 s on 16 vCPUs (AMD EPYC).", "Our DFT code, r²SCAN single point with band energies (12 atoms, 160 k-points, bands at 4 k-points): 12 s on 4 vCPUs (AMD EPYC).", "Our DFT code, r²SCAN DFPT Γ-point phonons, permittivity and Born charges with their ground state (12 atoms, 90 k-points, further k-points of its own for the field's response): 23 s on 16 vCPUs (AMD EPYC).", "pydefect, finite-size charge corrections, 12 runs: 2 to 3 s each on 4 vCPUs, summing to 29 s.", "Its runs, timed or not, include those on the perfect crystal, and the semilocal search for the defect's structures."]}}